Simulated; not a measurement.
{"material": "perovskite SrTiO₃ with 1 Y for Ti and 1 F for O in 4 formula units, in the lowest arrangement found, stress-free", "wanted": "its permittivity, soft modes and gap, as a capacitor's dielectric", "series": ["perovskite SrTiO₃ with n times 1 Y for Ti and 1 F for O, in the lowest arrangement found, stress-free: the share changes", "perovskite SrTiO₃ with 1 M for Ti and 1 F for O in 4 formula units, in the lowest arrangement found, stress-free: M changes", "perovskite SrTiO₃ with 1 Y for Ti in 4 formula units, made neutral, in the lowest arrangement found, stress-free: what makes it neutral changes"], "method": "Plane-wave PAW DFT in VASP 6.6.1 (a patched build, r10), at 0 K and without spin, in a neutral periodic cell, Sr₄Ti₃YO₁₁F. It has a cutoff of 600 eV, mostly the GW potentials, a correction for Pulay stress, and 16 k-points, moved a quarter of a step off Γ. The learned potential PET-MAD relaxed all 4 distinct arrangements of the added and missing atoms. It then searched for distortions from 37 shaken starts, and PBEsol relaxed its lowest 3 minima and went on from the lowest. Each functional relaxed the atoms and the lattice itself, and went on downhill wherever a vibration at Γ was unstable, alone or with a strain, whose stiffness was taken from the learned potential. So only distortions with this cell's period were tried. PBEsol then relaxed the cell again from forms in which some or all of its oppositely polarised chains of octahedra were made parallel. None ended in another form of this phase that was clearly lower. Force constants are by central differences: along all 57 directions in PBEsol, and along the soft and polar ones (14 in r²SCAN+rVV10 and 18 in the LDA) in the others, with PBEsol's between the rest. Optical permittivities and Born charges are by perturbation theory, which VASP doesn't have for meta-GGAs. So each permittivity that is labelled r²SCAN+rVV10 has that functional's structure and forces, but PBEsol's optical part and Born charges on that structure. For fields of 1 MV/cm, the atoms are relaxed at fixed strain under the field's forces on their zero-field Born charges, with the symmetry that the field leaves. Gaps are on a finer mesh through Γ. A hybrid's is for the r²SCAN+rVV10 structure, as PBEsol's gap there plus the hybrid's change from it on a coarse mesh. The dielectric-dependent hybrid is PBE0 with its share of exact exchange set to 1 over PBEsol's mean optical permittivity there.", "definitions": "Permittivities are relative and at fixed strain, for one domain with classical ions at 0 K, and have no part from moving walls, hopping defects or carriers. a, b and c are the conventional axes of the ideal perovskite structure, as this cell deforms them. Where it shears them, values along a, b and c are along the three perpendicular directions that lie nearest to them. A mean is a third of the trace. A numerical range is for every force constant being 0.1 eV/Å² stiffer or softer, and a permittivity is given as over a value where a direction that carries a dipole is too flat to resolve. The permittivity between two fields is the change in electric displacement over the change in field, each applied to the relaxed cell. An axis's soft mode is the lowest transverse vibration that gives at least a tenth of the ions' permittivity along it, or else the one that gives most. Where several give about a tenth, a slight change in the forces can change which that is. A negative frequency is an imaginary one. A polar distortion is one that allows a polarisation which the ions on their ideal sites wouldn't, and may be only a dopant's off-centring. Shifts are from the nearest ideal sites, less the anions' mean shift. Their polarisation has no part from the electrons, and includes that of the atoms that move around a dopant or vacancy, which isn't ferroelectricity. Space groups hold within 0.012 Å, and coordinations are Hoppe's effective ones. A cell's framework is the bonds of the cations on Ti's sites, up to 1.3 times each one's mean length. The cell counts as its phase while it keeps most of the ideal framework's bonds, gains few others, and keeps roughly its shape, so it may be tilted, distorted, or rebuilt around a dopant.", "known_errors": ["Against measurements, where the first method is judged by marks that were set beforehand. In these checks alone, a cell with any polar distortion counts as having a 1/ε of 0, since none of the measured crystals is ferroelectric.", "1/ε of titanates and KTaO₃ at room temperature, in r²SCAN+rVV10, PBEsol and the LDA: 5 values are off by a mean 46%, 61% and 32%, or with signs −43%, −61% and −12% (mark 20%). That misses. Scored again afterwards, with each polar cell's own permittivity: 5 values are off by a mean 36%, 42% and 32%, or with signs −33%, −41% and −12%.", "1/ε of rutile, titanates and BaZrO₃ under 50 K, in r²SCAN+rVV10, PBEsol and the LDA: 6 values are off by a mean 32%, 49% and 31%, or with signs −27%, −49% and −2.7% (mark 20%). That misses.", "1/ε between undoped oxides or their axes, in r²SCAN+rVV10, PBEsol and the LDA: 20 changes are off by 23%, 24% and 26% of their mean size (mark 50%); the sign is right in 20, 20 and 20 of 20 (mark 80%). That passes. Scored again afterwards, with each polar cell's own permittivity: 20 changes are off by 24%, 26% and 26% of their mean size; the sign is right in 20, 19 and 20 of 20.", "1/ε with doping or alloying, in rutile, perovskites and MgO, where Al in rutile has only a sign, in r²SCAN+rVV10, PBEsol and the LDA: 7 changes are off by 132%, 122% and 136% of their mean size (mark 50%); the sign is right in 8, 5 and 7 of 10 (mark 80%). That misses. Scored again afterwards, with each polar cell's own permittivity: 7 changes are off by 62%, 72% and 63% of their mean size; the sign is right in 8, 6 and 7 of 10.", "Whether a crystal, alloy or strained film is ferroelectric when cold, in r²SCAN+rVV10, PBEsol and the LDA: it's right in 17, 15 and 17 of 19 (mark 80%). That passes.", "SrTiO₃'s permittivity between ±1 MV/cm at room temperature, from a fit that is probably extrapolated, and which of two directions in rutile a field lowers more, in r²SCAN+rVV10, PBEsol and the LDA: 1 value is off by 39%, 54% and 17%, or with signs 39%, 54% and 17% (mark 30%); the sign is right in 1, 1 and 1 of 1 (mark 100%). That misses.", "Undoped oxides' soft modes at room temperature, in r²SCAN+rVV10, PBEsol and the LDA: 11 values are off by a mean 17%, 27% and 15%, or with signs −14%, −27% and −9% (mark 15%). That misses.", "Undoped oxides' lattice constants at room temperature, in r²SCAN+rVV10, PBEsol and the LDA: 12 values are off by a mean 0.2%, 0.3% and 1.2%, or with signs −0.2%, −0.3% and −1.2% (mark 0.5%). That passes.", "Undoped oxides' optical permittivity, which for the first method is PBEsol's on its structure, in r²SCAN+rVV10, PBEsol and the LDA: 7 values are off by a mean 15%, 16% and 15%, or with signs 15%, 16% and 15% (mark 10%). That misses.", "Undoped oxides' gaps, mostly optical ones, in HSE06, the dielectric-dependent hybrid, r²SCAN+rVV10, PBEsol and the LDA: 18 values are off by a mean 8%, 6%, 29%, 42% and 40%, or with signs −2.6%, 3.0%, −29%, −42% and −40% (mark 10%); 11 changes are off by 38%, 20%, 38%, 48% and 43% of their mean size (mark 50%); the sign is right in 10, 11, 10, 9 and 10 of 11 (mark 80%). That passes.", "Undoped SrTiO₃ is slightly ferroelectric here in r²SCAN+rVV10 and PBEsol, but not in the LDA, so a change that undoes this can raise its permittivity. The real crystal isn't polar even when cold, because of its ions' quantum motion, which is left out here.", "A ferroelectric cell's permittivity is that of one frozen domain. So a dopant or strain that makes it more polar can lower it here, and yet raise it at room temperature, by bringing the Curie point nearer. No such permittivity has a check against measurements.", "A finer k-mesh moved a soft mode's force constant by up to 0.1 eV/Å² in rutile, anatase and SrTiO₃, which is about 3% of a permittivity of 100, and 30% of one of 1,000. Equivalent axes can differ by as much. Four cases were repeated whole on finer meshes, which moved their gaps by under 1%.", "In the first 63 repeats in Quantum ESPRESSO, with other potentials, PBEsol's 1/ε differed by a median 3%. Soft crystals differed more: KTaO₃'s permittivity was about 330 here and 2,500 there, and BaO's 109 and 75.", "A doped cell is one arrangement, and not an average over them. So the arrangement, and the cell's shape, can decide the sign of a change, and of a trend with the share.", "The learned potential slightly favours polar forms. Of the first 135 cells that were searched again from another seed, two ended lower, by 1 and 4 meV per formula unit. "], "doubts": ["Some of these results are doubtful; see the notes after them."], "static_permittivity_along_a_b_c": {"r²SCAN+rVV10": [116, 36.2, 26.9], "PBEsol": [82.2, 35.0, 28.3], "LDA": [93.9, 40.4, 30.6]}, "mean_static_permittivity": {"r²SCAN+rVV10": 59.8, "PBEsol": 48.5, "LDA": 55.0}, "optical_permittivity_along_a_b_c": {"PBEsol on the r²SCAN+rVV10 structure": [5.18, 4.72, 4.91], "PBEsol": [5.15, 4.68, 4.88], "LDA": [5.25, 4.8, 5.0]}, "along a (the most polarisable axis in PBEsol)": {"static_permittivity's_numerical_range": {"r²SCAN+rVV10": [106, 133], "PBEsol": [76.1, 91.5], "LDA": [85.9, 107]}, "permittivity_between_fields_of_±1_MV_per_cm": {"r²SCAN+rVV10": 104, "PBEsol": 106, "LDA": 96.8}, "polarisation_gained_in_each_field_uC_per_cm2": {"r²SCAN+rVV10": [11.9, 6.27], "PBEsol": [13.47, 5.2], "LDA": [11.08, 5.88]}, "energy_stored_in_each_field_J_per_cm3": {"r²SCAN+rVV10": [5.19, 2.71], "PBEsol": [6.91, 2.36], "LDA": [5.5, 2.65]}}, "soft_mode_along_a_b_c_per_cm": {"r²SCAN+rVV10": [63, 123, 147], "PBEsol": [64, 157, 280], "LDA": [65, 233, 248]}, "its_share_of_the_ions'_permittivity": {"r²SCAN+rVV10": [0.25, 0.14, 0.12], "PBEsol": [0.2, 0.15, 0.32], "LDA": [0.24, 0.14, 0.1]}, "the_cell's_lowest_and_highest_optical_vibration_per_cm": {"PBEsol": [64, 786]}, "gap_eV": {"r²SCAN+rVV10": 2.67, "PBEsol": 2.38, "LDA": 2.23, "HSE06": 3.82, "dielectric-dependent hybrid": 4.14}, "dielectric-dependent_hybrid's_share_of_exact_exchange": 0.203, "space_group": {"r²SCAN+rVV10": "P1, with a polar distortion", "PBEsol": "P1, with a polar distortion", "LDA": "P1, with a polar distortion"}, "a_b_c_A": {"r²SCAN+rVV10": [3.938, 4.003, 4.058], "PBEsol": [3.938, 4.005, 4.041], "LDA": [3.9, 3.95, 4.002]}, "angles_deg": {"r²SCAN+rVV10": [90.3, 89.9, 90.2], "PBEsol": [90.4, 89.9, 90.2], "LDA": [90.5, 89.9, 90.1]}, "volume_per_formula_unit_A3": {"r²SCAN+rVV10": 63.98, "PBEsol": 63.72, "LDA": 61.64}, "mean_polar_shift_of_Ti_along_a_b_c_A": {"r²SCAN+rVV10": [-0.006, 0.017, 0.11], "PBEsol": [-0.02, 0.024, 0.114], "LDA": [-0.008, 0.012, 0.098]}, "polarisation_of_the_ions'_shifts_by_formal_charges_uC_per_cm2": {"r²SCAN+rVV10": 12.6, "PBEsol": 14.2, "LDA": 11.9}, "mean_angle_at_the_anions_that_join_octahedra_deg": {"r²SCAN+rVV10": 162.7, "PBEsol": 161.0, "LDA": 161.5}, "what_explains_them_in_r²SCAN+rVV10": {"by_element": {"Sr": {"mean_bond_A": 2.707, "shortest_bond_A": 2.492, "coordination": 9.5, "largest_shift_A": 0.24, "mean_PBEsol_born_charge_along_a_b_c_e": [2.46, 2.57, 2.55]}, "Ti": {"mean_bond_A": 1.929, "shortest_bond_A": 1.816, "coordination": 5.2, "largest_shift_A": 0.22, "mean_PBEsol_born_charge_along_a_b_c_e": [6.36, 5.39, 5.5]}, "Y": {"mean_bond_A": 2.192, "shortest_bond_A": 2.157, "coordination": 6.0, "largest_shift_A": 0.1, "mean_PBEsol_born_charge_along_a_b_c_e": [4.75, 3.86, 5.02]}, "O": {"largest_shift_A": 0.67, "mean_PBEsol_born_charge_along_a_b_c_e": [-2.96, -2.55, -2.76]}, "F": {"largest_shift_A": 0.57, "mean_PBEsol_born_charge_along_a_b_c_e": [-1.17, -2.21, -1.4]}}, "framework's_bonds": {"ideal": 24, "lost": 0, "new": 0}, "valence_edge": {"over_the_mean_potential_at_the_oxygen_cores_eV": 122.0, "elements'_shares": {"O": 0.97}}, "conduction_edge": {"over_the_mean_potential_at_the_oxygen_cores_eV": 124.67, "elements'_shares": {"Ti": 0.9, "O": 0.08}}}, "changes": {"from": "perovskite SrTiO₃, stress-free", "1000 over the mean static permittivity": {"r²SCAN+rVV10": 15.2, "PBEsol": 17.5, "LDA": 16.7, "methods_agree_on_the_sign": "yes"}, "the permittivity between fields of ±1 MV/cm along the most polarisable axis": {"r²SCAN+rVV10": -135.0, "PBEsol": -161.0, "LDA": -98.2, "methods_agree_on_the_sign": "yes"}, "the gap, in eV": {"r²SCAN+rVV10": 0.29, "PBEsol": 0.26, "LDA": 0.25, "HSE06": 0.33, "dielectric-dependent hybrid": 0.72, "methods_agree_on_the_sign": "yes"}}, "a_further_search": "A search three times as long as the first, from another seed, ended no more than 0.5 meV per formula unit lower in PBEsol.", "r²SCAN+rVV10_structure": {"cell_A": [[3.933, 3.997, -0.009], [3.944, -4.009, 0.015], [-0.006, 0.024, -8.116]], "fractional_positions": {"Sr": "0.0057 0.9878 0.5108; 0.9977 0.9901 0.9844; 0.4959 0.4894 0.5194; 0.5029 0.5108 0.9745", "Ti": "0.0035 0.4860 0.7523; 0.5052 0.9913 0.7366; 0.4923 0.0224 0.2310", "Y": "0.0088 0.4888 0.2491", "O": "0.0142 0.4940 0.5185; 0.9609 0.5315 0.9849; 0.2364 0.2496 0.7713; 0.4771 0.0225 0.5110; 0.3434 0.3067 0.2306; 0.5231 0.9832 0.0026; 0.2552 0.7486 0.7558; 0.2174 0.8245 0.2505; 0.7345 0.2633 0.7508; 0.7469 0.7665 0.7325; 0.8061 0.1501 0.2588", "F": "0.6725 0.6929 0.2747"}}, "notes_on_the_results": {"doubts": ["In PBEsol a field of 1 MV/cm polarises it over 50% more than its static permittivity would, so it's probably driven into or near another form, and may not come back.", "In r²SCAN+rVV10, PBEsol and the LDA the cell is polar, so its permittivity may be a frozen ferroelectric's, and far from that at room temperature."]}, "run_times": ["a search with the learned potential PET-MAD, 2 runs (20 atoms): 166 to 173 s each on 16 vCPUs (AMD EPYC, Intel Xeon).", "PBEsol relaxation in VASP, 12 runs (20 atoms): 174 to 906 s each on 16 vCPUs (AMD EPYC, Intel Xeon).", "PBEsol forces on displaced atoms in VASP, 7 runs (20 atoms): 965 to 1,196 s each on 16 vCPUs (AMD EPYC, Intel Xeon).", "r²SCAN+rVV10 relaxation in VASP (20 atoms): 1,041 s on 16 vCPUs (AMD EPYC).", "PBEsol permittivity and Born charges by perturbation theory in VASP, 2 runs (20 atoms): 730 to 815 s each on 16 vCPUs (AMD EPYC).", "r²SCAN+rVV10 forces on displaced atoms in VASP, 6 runs (20 atoms): 500 to 1,217 s each on 16 vCPUs (AMD EPYC, Intel Xeon).", "r²SCAN+rVV10 relaxation under constant forces in VASP, 3 runs (20 atoms): 810 to 1,430 s each on 16 vCPUs (AMD EPYC).", "PBEsol relaxation under constant forces in VASP, 2 runs (20 atoms): 185 to 367 s each on 16 vCPUs (AMD EPYC, Intel Xeon).", "LDA relaxation in VASP (20 atoms): 417 s on 16 vCPUs (AMD EPYC).", "LDA forces on displaced atoms in VASP, 7 runs (20 atoms): 127 to 827 s each on 16 vCPUs (AMD EPYC, Intel Xeon).", "LDA permittivity and Born charges by perturbation theory in VASP (20 atoms): 856 s on 16 vCPUs (Intel Xeon).", "LDA relaxation under constant forces in VASP, 2 runs (20 atoms): 163 to 371 s each on 16 vCPUs (AMD EPYC, Intel Xeon).", "r²SCAN+rVV10 levels on a fine mesh in VASP (20 atoms): 336 s on 16 vCPUs (AMD EPYC).", "PBEsol levels on a fine mesh in VASP, 2 runs (20 atoms): 179 to 203 s each on 16 vCPUs (AMD EPYC, Intel Xeon).", "LDA levels on a fine mesh in VASP (20 atoms): 147 s on 16 vCPUs (Intel Xeon).", "HSE06 single point in VASP (20 atoms): 402 s on 32 vCPUs (Intel Xeon).", "dielectric-dependent hybrid single point in VASP (20 atoms): 399 s on 32 vCPUs (AMD EPYC)."]}